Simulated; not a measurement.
{"formula": "BaRuAgP", "space_group": "P4/nmm", "property": "relaxed structure and formation energy", "method": {"name": "r²SCAN", "program": "dft", "known_error": "On compounds other than oxides and halides in our tests, it missed measured formation enthalpies by 0.06 eV per atom and volumes by 1.6% on average. Its competing phases and elements may have used any of our builds. Put on one zero, their energies agreed within 0.13 meV per atom in nine of ten, but about one magnetic run in fifty ended in another state."}, "notes": ["A learned potential took the relaxation's first steps, and DFT finished it. No distortion of lower symmetry was looked for, except any that an order of spins or orbitals brings, so the crystal may be unstable against one.", "The hull is built from a list of measured and predicted phases of these elements, in the same method. Most of those were relaxed by a learned potential and then loosely by DFT, which in a few left the potential's cell as it was.", "In our tests the cohesive energies of 22 transition metals missed by 0.4 eV per atom on average, and a compound carries its elements' errors in proportion.", "The states at the Fermi level are averaged over about 0.1 eV.", "The formation energy is relative to bcc Ba, hcp Ru, fcc Ag and black P (measured enthalpies usually start from red P or else from white P, which lies higher).", "Our list of phases has no other structure of this formula, so none was compared."], "structure": {"origin_choice": 2, "cell": {"a": 4.024, "c": 11.592}, "sites": [["Ba", "2c", 0.25, 0.25, 0.251], ["Ru", "2a", 0.75, 0.25, 0], ["Ag", "2b", 0.75, 0.25, 0.5], ["P", "2c", 0.25, 0.25, 0.9005]], "relaxed_in": "r²SCAN", "before_relaxation": {"source": "a calculated one from the Alexandria database", "space_group": "P4/nmm", "origin_choice": 2, "cell": {"a": 4.056, "c": 11.69}, "sites": [["Ba", "2c", 0.25, 0.25, 0.2493], ["Ru", "2a", 0.75, 0.25, 0], ["Ag", "2b", 0.75, 0.25, 0.5], ["P", "2c", 0.25, 0.25, 0.9001]]}}, "values": {"formation_energy_eV_per_atom": -0.735, "energy_above_hull_meV_per_atom": 51, "cohesive_energy_eV_per_atom": 4.38, "band_gap_eV": 0.0, "states_at_fermi_level_per_eV_per_atom": 0.46, "unenhanced_sommerfeld_coefficient_mJ_per_K2_per_mol_of_atoms": 1.09, "density_g_per_cm3": 6.67, "volume_Å3_per_atom": 23.46, "magnetic_order": "none", "dimensions_of_bonding": 3, "is_polar": false, "nearest_neighbours_Å": {"Ru–P": 2.32, "Ag–Ag": 2.85, "Ba–P": 3.34}, "neighbours": {"Ba": "4 P at 3.34 Å and 4 Ag at 3.52 Å [1 more P at 4.06 Å]", "Ru": "4 P at 2.32 Å and 4 Ru at 2.85 Å [RuP₄ tetrahedron, angles 104 to 120°]", "Ag": "4 Ag at 2.85 Å and 4 Ba at 3.52 Å", "P": "4 Ru at 2.32 Å and 4 Ba at 3.34 Å [PRu₄Ba₄ square antiprism]"}, "shortest_distances_of_other_pairs_Å": {"Ba–Ru": 3.54}, "lowest_mixture_of_other_formulas": [{"formula": "BaRu2P2", "space_group": "I4/mmm", "share_of_atoms": 0.625, "formation_energy_eV_per_atom": -1.083, "structure_is_from": "the Materials Project"}, {"formula": "BaAg2", "space_group": "P6/mmm", "share_of_atoms": 0.375, "formation_energy_eV_per_atom": -0.291, "structure_is_from": "the Materials Project"}], "energy_above_that_mixture_meV_per_atom": 51}, "notes_on_the_results": {"notes": ["Through its 4 P, Ba shares edges with 4 Ba and 4 Ru, and corners with 4 Ba (Ba–P–Ba 117°) and 8 Ru. Through its 4 P, Ru shares edges with 4 Ba and 4 Ru, and corners with 8 Ba and 4 Ru (Ru–P–Ru 120°). That count leaves out Ag.", "The BaAg₂ in the mixture lies 7 meV per atom below a measured form, which is in space group Imma (COD 2009180).", "No lower state came from starting with parallel or opposed spins."]}, "run_times": {"relaxation_and_ground_state": ["The learned potential PET-MAD, first guess at the structure, which DFT may not use (8 atoms): 18 s on 4 vCPUs (AMD EPYC).", "r²SCAN single point, 11 runs: from 8 s (8 atoms, 196 k-points, light settings) to 28 s (16 atoms, 98 k-points, spin-polarised, light settings) on 4 vCPUs (AMD EPYC), summing to 2.5 min.", "r²SCAN single point, 2 runs (16 atoms, spin-polarised, light settings): 14 s (100 k-points) and 18 s (108 k-points) on 16 vCPUs (AMD EPYC).", "r²SCAN relaxation (8 atoms, 196 k-points, 5 steps): 20 s on 4 vCPUs (AMD EPYC).", "r²SCAN single point with band energies (8 atoms, 256 k-points, bands at 115 k-points): 19 s on 4 vCPUs (AMD EPYC).", "Together these used 22 vCPU-minutes."]}}